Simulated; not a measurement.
{"formula": "Zr2RuAg", "space_group": "P4/mmm", "property": "Mössbauer parameters", "of": {"nucleus": "99Ru"}, "method": {"name": "r²SCAN", "program": "dft", "known_error": "In our tests its isomer shifts missed 11 measured ones by 0.06 mm/s on average, of a range of 1.9."}, "notes": ["The parameters are for atoms at rest. Velocities are for the γ ray of 89.4 keV. The coupling is eQVzz, for the excited level's tabulated quadrupole moment Q of +231 mb (Stone, IAEA, INDC(NDS)-0833, 2021).", "The isomer shift is against Ru metal, from the density at the nucleus by a straight line that is fitted to the measured shifts of 11 sites. Four of those are complex ions, which we calculated in salts of our own choice. We haven't compared this nucleus's calculated couplings with measured ones."], "structure": {"cell": {"a": 3.226, "c": 7.215}, "sites": [["Zr", "2g", 0, 0, 0.2278], ["Ru", "1c", 0.5, 0.5, 0], ["Ag", "1d", 0.5, 0.5, 0.5]], "relaxed_in": "r²SCAN", "starting_structure": "a calculated one from the Alexandria database"}, "values": {"sites": {"Ru": {"isomer_shift_mm_per_s": 0.04, "quadrupole_coupling_mm_per_s": -0.05, "Vzz_1e21_V_per_m2": -0.61, "asymmetry": 0, "Vzz_axis": "along c"}}}, "ground_state": {"method": "r²SCAN", "program": "dft", "energy_above_hull_meV_per_atom": 100, "magnetic_order": "none"}, "notes_on_the_results": {"notes": ["By Löwdin's projections, Ru's d orbitals hold 7.40 electrons, and dxy + dx²−y² − (dxz + dyz)/2 − dz² is −0.06, with z along the axis of Vzz. These counts move charge from anions to cations, so they compare only between sites with like neighbours, and to about 0.03 electron. A positive imbalance makes Vzz more positive, but uneven p orbitals, which aren't counted, often outweigh it."]}, "run_times": {"this_property": ["r²SCAN single point with electric field gradients (4 atoms, 13,520 k-points): 10 s on 16 vCPUs (AMD EPYC).", "r²SCAN single point with electric field gradients (4 atoms, 5,184 k-points): 59 s on 4 vCPUs (Intel Xeon).", "r²SCAN single point (4 atoms, 2,700 k-points): 52 s on 4 vCPUs (Intel Xeon).", "Together these used 10 vCPU-minutes."]}}